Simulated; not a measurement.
{"material": "amorphous SiO₂/largely crystalline HfO₂ with an oxide layer of 75% La and 25% Zr", "family": "dipole layers between amorphous silica and largely crystalline hafnia", "design": {"dopant": "La", "codopant": "Zr", "share": 25}, "added_cations_1e14_per_cm2": {"La": 5.44, "Zr": 1.81}, "method": "Learned potentials made this structure. NEP89 quenched the two films, and PET-MAD relaxed them, and then, with every mass set to 25 u, melted the middle of the stack at 5000 K, held it at 3200 K for 4.5 ps, cooled it to 1400 K in 9 ps and then to 100 K, and relaxed it. r²SCAN at 500 eV (PAW, Γ point, dipole correction) then relaxed it for up to 12 steps, towards 0.12 eV/Å. Atoms tagged 0 stayed where the potentials put them, and those tagged 2 moved as one body. The undoped stacks' and crystalline oxides' values were calculated beforehand in the DFT code, with the same PAW files. A threshold shift is the vacuum step of a blank, which is the same stack with a layer of HfO₂, less this stack's.", "check_against_measurements": "This method missed its check: for six elements, differences between mean shifts were 0.32 V off, where 0.25 was allowed and predicting no change gives 0.44. That supports a large change's direction, and not its size. The other quantities are unchecked. No measured shift was compared for Zr.", "limits": "There is no silicon channel, gate metal or fixed charge, and the layer was put at the interface by hand. The potentials have no explicit long-range electrostatics. PET-MAD's energies favour large dipoles more than r²SCAN's do, so it probably exaggerates differences between layers. The slab's free faces can set its gap. The melt's height is fixed by an assumed volume for each oxide, which the added thickness mostly repeats.", "note": "This is one small glass. Its step scatters from glass to glass by 0.6 to 1.2 V, depending on the layer, so only the mean of many is a prediction. A state's shares are as the DFT code divides it among the atoms, and another division would give other shares.", "zero_of_the_shifts": "The blank only adds HfO₂ to HfO₂, which should shift nothing, yet its vacuum step lies 0.26 ± 0.05 V from that of the stack with no layer, for an unknown cause. So the zero of these shifts is unsure by about that much, and those from the blank were mostly more negative than the measured ones.", "threshold_shift_of_all_cells_V": {"mean": -0.582, "standard_error": 0.071, "cells": 128, "mean_from_the_stack_with_no_layer": -0.317}, "r2SCAN": {"vacuum_step_hafnia_less_silica_eV": -0.918, "slab_gap_eV": 4.247, "highest_filled_state_shares": {"O": 0.95, "Si": 0.01, "Hf": 0.04, "La": 0.01, "Zr": 0.0}, "lowest_empty_state_shares": {"O": 0.42, "Si": 0.0, "Hf": 0.5, "La": 0.06, "Zr": 0.02}, "threshold_shift_V": 0.464, "largest_force_left_eV_per_angstrom": 0.098, "dopants": {"La": {"effective_coordination_number": 5.59, "oxygen_bond_angstrom": 2.453, "share_of_its_oxygens_on_Si": 0.44, "share_of_its_oxygens_on_Hf": 0.67}, "Zr": {"effective_coordination_number": 5.26, "oxygen_bond_angstrom": 2.092, "share_of_its_oxygens_on_Si": 0.27, "share_of_its_oxygens_on_Hf": 0.64}}, "Si_O_Si_bridges": 40, "oxygens_on_one_Si": 16, "O_O_bonds": 0}, "structure_from_the_learned_potentials": {"cell_angstrom": [10.5, 10.5, 30.0], "elements": "O O Si Si Si O O O Si O O Si O O Si O Si O Si Si O O O O O Si O Si O O O O Si O Si Si O O Si O O O O Si O O O O O O Si O O Si O O O O O O Si O Si O Si Si O O O Si Si O O O O O O O Hf O O Hf O Hf O Hf Hf O Hf O Hf Hf O O Hf O O O Hf O O O O O O Hf O O Hf O O Hf O O Hf O Hf O Hf O Hf Hf Hf O Hf O Hf O O O Hf O O O O O O O O O Hf O O Hf O La O Zr O O O O La O La O O La O Zr O La O O La", "tags": "111000111001100110111010000111100000001000100111101011110011111010111000221111211121221112211211222122211221112111112111122122111212121122111112111111111111111111111", "positions_angstrom": [[5.226, 8.846, 10.767], [9.624, 0.551, 10.953], [0.85, 6.275, 11.181], [5.177, 0.056, 7.05], [10.236, 8.836, 7.436], [8.065, 0.122, 8.749], [2.62, 3.102, 12.865], [3.542, 0.326, 10.347], [6.335, 10.201, 16.325], [1.141, 4.42, 7.83], [4.697, 5.555, 5.87], [1.446, 3.187, 11.767], [8.315, 8.855, 10.821], [2.021, 5.082, 5.465], [1.091, 3.98, 6.263], [1.612, 7.023, 12.36], [5.313, 8.458, 12.35], [6.965, 6.523, 7.013], [9.043, 9.973, 9.881], [4.676, 4.188, 9.517], [1.238, 6.448, 9.614], [5.476, 10.496, 8.613], [7.934, 6.784, 9.347], [4.266, 1.364, 6.651], [8.49, 2.088, 7.02], [3.159, 6.142, 5.995], [2.283, 10.496, 5.68], [5.127, 10.391, 10.206], [0.899, 4.667, 11.464], [1.818, 2.364, 10.441], [5.49, 4.641, 10.876], [9.384, 10.019, 6.64], [2.674, 8.983, 6.193], [4.204, 9.258, 6.771], [2.622, 1.268, 6.663], [8.585, 3.684, 6.677], [8.774, 4.814, 7.857], [2.877, 6.382, 7.582], [2.943, 1.594, 9.569], [6.706, 0.15, 6.444], [2.934, 7.616, 5.311], [1.292, 8.655, 7.025], [10.331, 0.208, 13.537], [8.154, 0.487, 7.171], [1.854, 2.555, 6.085], [7.276, 6.273, 19.26], [3.211, 4.865, 9.616], [4.328, 9.381, 13.243], [8.079, 8.332, 17.77], [9.471, 7.399, 7.243], [2.57, 3.529, 14.47], [7.084, 4.106, 6.086], [9.643, 6.296, 13.986], [9.673, 1.2, 12.437], [6.007, 0.804, 11.186], [5.004, 6.843, 12.459], [10.009, 3.853, 5.83], [5.543, 4.683, 8.233], [2.154, 10.28, 14.904], [9.818, 6.753, 11.224], [8.374, 7.237, 10.798], [5.076, 0.372, 15.548], [0.538, 10.212, 14.915], [2.164, 1.002, 8.223], [6.006, 5.613, 12.092], [2.068, 5.464, 8.646], [8.31, 1.815, 13.009], [4.234, 2.617, 9.359], [4.462, 1.98, 17.907], [8.352, 6.4, 7.875], [6.032, 5.204, 6.76], [10.206, 9.215, 9.017], [9.316, 3.303, 23.044], [1.81, 10.164, 22.425], [7.65, 10.388, 15.397], [9.771, 3.857, 16.131], [0.685, 6.588, 16.411], [10.314, 3.419, 18.811], [3.253, 8.564, 22.874], [10.109, 5.038, 21.056], [7.67, 4.272, 21.148], [5.872, 4.45, 15.417], [9.894, 8.648, 24.689], [5.836, 3.671, 21.914], [1.841, 1.569, 24.35], [3.022, 1.527, 22.687], [6.459, 6.916, 17.474], [4.981, 5.762, 21.778], [3.756, 9.144, 15.199], [4.07, 3.346, 22.84], [8.627, 1.385, 22.839], [7.833, 9.783, 19.24], [2.92, 8.11, 20.993], [6.751, 4.72, 23.585], [5.906, 0.018, 21.778], [7.165, 0.875, 20.306], [9.707, 6.998, 22.803], [7.153, 7.71, 24.615], [5.878, 6.584, 23.664], [1.571, 4.818, 14.555], [9.821, 10.139, 22.549], [1.445, 3.52, 22.551], [1.922, 8.615, 24.504], [6.75, 2.072, 22.662], [6.736, 8.886, 13.059], [0.567, 6.89, 24.264], [1.664, 6.779, 22.565], [9.62, 0.006, 19.024], [6.029, 7.372, 20.715], [2.409, 4.954, 20.65], [1.833, 4.995, 24.573], [3.437, 8.702, 19.103], [5.147, 3.938, 19.877], [7.573, 8.845, 20.988], [5.848, 2.118, 19.189], [7.532, 3.216, 18.529], [8.66, 5.207, 22.805], [4.834, 7.034, 18.965], [0.53, 10.442, 20.67], [7.404, 6.427, 11.803], [0.603, 4.831, 17.258], [2.964, 5.14, 22.865], [0.453, 3.352, 24.245], [2.194, 7.003, 18.819], [8.323, 8.507, 23.21], [9.836, 1.387, 24.532], [1.027, 6.674, 20.517], [10.163, 6.011, 18.713], [5.289, 9.304, 19.964], [7.32, 10.3, 23.208], [0.721, 3.212, 20.656], [9.857, 5.178, 24.585], [3.024, 7.385, 14.988], [5.337, 8.355, 22.427], [7.368, 6.785, 22.211], [5.851, 8.594, 16.333], [3.882, 6.731, 23.925], [4.248, 10.488, 23.112], [4.837, 1.625, 21.008], [1.999, 1.655, 20.81], [8.602, 4.704, 19.455], [9.934, 1.727, 21.136], [2.407, 4.187, 17.875], [0.628, 10.237, 24.138], [5.197, 5.234, 17.223], [8.215, 8.002, 14.557], [3.378, 9.372, 17.215], [3.792, 5.127, 18.914], [0.083, 8.643, 15.013], [0.099, 2.548, 12.436], [4.127, 3.771, 14.842], [1.898, 2.466, 15.446], [0.161, 8.401, 17.736], [1.854, 10.036, 19.156], [8.798, 1.913, 16.939], [6.423, 4.748, 13.404], [0.111, 8.407, 20.321], [2.533, 1.243, 17.217], [7.199, 6.105, 15.796], [1.215, 6.802, 14.367], [6.738, 0.39, 17.775], [9.027, 4.177, 13.948], [0.076, 0.357, 16.336], [7.161, 3.007, 15.436], [6.206, 0.938, 13.389]]}, "structure_after_r2SCAN": {"cell_angstrom": [10.5, 10.5, 30.0], "elements": "O O Si Si Si O O O Si O O Si O O Si O Si O Si Si O O O O O Si O Si O O O O Si O Si Si O O Si O O O O Si O O O O O O Si O O Si O O O O O O Si O Si O Si Si O O O Si Si O O O O O O O Hf O O Hf O Hf O Hf Hf O Hf O Hf Hf O O Hf O O O Hf O O O O O O Hf O O Hf O O Hf O O Hf O Hf O Hf O Hf Hf Hf O Hf O Hf O O O Hf O O O O O O O O O Hf O O Hf O La O Zr O O O O La O La O O La O Zr O La O O La", "tags": "111000111001100110111010000111100000001000100111101011110011111010111000221111211121221112211211222122211221112111112111122122111212121122111112111111111111111111111", "positions_angstrom": [[5.106, 8.764, 10.699], [9.574, 0.516, 10.916], [0.739, 6.197, 11.138], [5.177, 0.056, 7.05], [10.236, 8.836, 7.436], [8.065, 0.122, 8.749], [2.464, 3.044, 12.776], [3.495, 0.29, 10.334], [6.025, 9.933, 16.272], [1.141, 4.42, 7.83], [4.697, 5.555, 5.87], [1.287, 3.118, 11.69], [8.256, 8.823, 10.809], [2.021, 5.082, 5.465], [1.091, 3.98, 6.263], [1.444, 6.876, 12.392], [5.104, 8.338, 12.274], [6.965, 6.523, 7.013], [9.011, 9.926, 9.869], [4.652, 4.149, 9.483], [1.229, 6.446, 9.61], [5.476, 10.496, 8.613], [7.845, 6.784, 9.318], [4.266, 1.364, 6.651], [8.49, 2.088, 7.02], [3.159, 6.142, 5.995], [2.283, 10.496, 5.68], [5.067, 10.327, 10.187], [0.744, 4.578, 11.327], [1.72, 2.298, 10.388], [5.479, 4.534, 10.842], [9.384, 10.019, 6.64], [2.674, 8.983, 6.193], [4.204, 9.258, 6.771], [2.622, 1.268, 6.663], [8.585, 3.684, 6.677], [8.774, 4.814, 7.857], [2.877, 6.382, 7.582], [2.907, 1.571, 9.574], [6.706, 0.15, 6.444], [2.934, 7.616, 5.311], [1.292, 8.655, 7.025], [10.216, 0.068, 13.468], [8.154, 0.487, 7.171], [1.854, 2.555, 6.085], [6.917, 5.982, 19.203], [3.204, 4.85, 9.606], [4.042, 9.15, 13.174], [7.723, 8.059, 17.726], [9.471, 7.399, 7.243], [2.319, 3.369, 14.393], [7.084, 4.106, 6.086], [9.37, 6.107, 13.873], [9.57, 1.1, 12.414], [5.936, 0.702, 11.201], [4.837, 6.714, 12.356], [10.009, 3.853, 5.83], [5.543, 4.683, 8.233], [1.897, 9.977, 14.898], [9.714, 6.678, 11.141], [8.273, 7.202, 10.781], [4.801, 0.124, 15.468], [0.284, 9.989, 14.865], [2.164, 1.002, 8.223], [5.905, 5.534, 12.052], [2.068, 5.464, 8.646], [8.193, 1.655, 13.01], [4.189, 2.589, 9.337], [4.158, 1.814, 17.797], [8.352, 6.4, 7.875], [6.032, 5.204, 6.76], [10.206, 9.215, 9.017], [8.914, 2.989, 22.959], [1.408, 9.85, 22.34], [7.386, 10.159, 15.413], [9.478, 3.558, 16.073], [0.222, 6.332, 16.332], [9.952, 3.144, 18.727], [2.851, 8.25, 22.789], [9.715, 4.718, 20.99], [7.277, 3.949, 21.067], [5.627, 4.235, 15.355], [9.493, 8.334, 24.604], [5.443, 3.358, 21.858], [1.439, 1.255, 24.265], [2.62, 1.214, 22.602], [6.125, 6.653, 17.431], [4.581, 5.45, 21.709], [3.511, 8.858, 15.123], [3.668, 3.032, 22.755], [8.226, 1.071, 22.755], [7.441, 9.493, 19.206], [2.557, 7.804, 20.905], [6.35, 4.406, 23.5], [5.505, -0.286, 21.71], [6.808, 0.584, 20.277], [9.305, 6.684, 22.718], [6.752, 7.397, 24.53], [5.476, 6.27, 23.579], [1.226, 4.584, 14.509], [9.419, 9.825, 22.464], [1.044, 3.206, 22.466], [1.52, 8.302, 24.419], [6.34, 1.758, 22.617], [6.5, 8.768, 13.029], [0.165, 6.576, 24.179], [1.262, 6.466, 22.48], [9.232, -0.296, 18.963], [5.621, 7.064, 20.65], [2.022, 4.654, 20.549], [1.431, 4.681, 24.488], [3.06, 8.405, 19.003], [4.78, 3.652, 19.812], [7.182, 8.525, 20.924], [5.497, 1.845, 19.119], [7.174, 2.93, 18.453], [8.259, 4.894, 22.72], [4.462, 6.739, 18.882], [0.16, 10.15, 20.582], [7.282, 6.392, 11.776], [0.247, 4.582, 17.214], [2.562, 4.826, 22.78], [0.051, 3.038, 24.16], [1.817, 6.728, 18.7], [7.921, 8.193, 23.125], [9.435, 1.073, 24.447], [0.649, 6.361, 20.414], [9.807, 5.737, 18.68], [4.923, 9.003, 19.888], [6.918, 9.987, 23.123], [0.356, 2.911, 20.566], [9.455, 4.864, 24.5], [2.717, 7.111, 15.054], [4.936, 8.041, 22.342], [6.964, 6.47, 22.13], [5.572, 8.32, 16.205], [3.481, 6.417, 23.84], [3.847, 10.174, 23.027], [4.447, 1.318, 20.914], [1.627, 1.346, 20.709], [8.222, 4.414, 19.4], [9.571, 1.43, 21.054], [2.055, 3.921, 17.749], [0.227, 9.923, 24.053], [4.899, 4.957, 17.156], [7.907, 7.739, 14.529], [3.181, 9.153, 17.162], [3.463, 4.815, 18.794], [-0.245, 8.444, 14.929], [-0.046, 2.475, 12.394], [3.851, 3.71, 14.78], [1.73, 2.189, 15.275], [-0.231, 8.152, 17.695], [1.469, 9.728, 19.035], [8.466, 1.628, 16.886], [6.272, 4.677, 13.382], [-0.238, 8.112, 20.259], [2.259, 0.966, 17.083], [6.953, 5.842, 15.81], [0.914, 6.59, 14.35], [6.352, 0.094, 17.744], [8.819, 3.963, 13.9], [-0.19, 0.152, 16.272], [6.833, 2.72, 15.31], [6.063, 0.79, 13.418]]}, "run_times": ["melt and quench of 2 cells with the learned potential PET-MAD, 64 runs (165 atoms): 2,070 to 5,464 s each on 4 vCPUs (AMD EPYC, Intel Xeon).", "r²SCAN relaxation, 128 runs (165 atoms): 116 to 907 s each on 16 vCPUs (AMD EPYC, Intel Xeon).", "HSE06 single point, 4 runs (165 atoms): 551 to 879 s each on 16 vCPUs (AMD EPYC, Intel Xeon)."]}